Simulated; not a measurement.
{"formula": "Ti2FeCo2IrAl2", "space_group": "P-4m2", "property": "magnetic moments under pressure", "method": {"name": "r²SCAN, from cells of slightly less and more volume with the shape and atoms relaxed, at 0 K", "program": "dft", "known_error": "In our tests of r²SCAN on three strongly magnetic metals, the net moment's fall with pressure was within 12% of the measured one in two of them, but three times too small in YFe₂, and in 29 crystals whose d ln m/d ln V was 1 or more, another meta-GGA found no magnetic order in half, and typically differed by a factor of two in the rest."}, "notes": ["The values leave out spin–orbit coupling.", "The remaining notes are on the crystal's structure and ground state.", "r²SCAN puts the magnetic metals Cr, Fe and Co too low in energy beside many of their compounds, so one that has been made can seem unstable, most of all where that element is among its competing phases.", "r²SCAN can give a metal moments that are too large, or that the real one lacks, and can choose the wrong order."], "caution": "The crystal's structure or ground state is in some doubt; see the notes after the results.", "values": {"log_moment_slope_with_log_volume": 3.88, "hydrostatic_bulk_modulus_GPa": 183}, "structure": {"cell": {"a": 4.181, "c": 5.858}, "sites": [["Ti", "2g", 0, 0.5, 0.238], ["Fe", "1a", 0, 0, 0], ["Co", "1b", 0.5, 0.5, 0], ["Co", "1d", 0, 0, 0.5], ["Ir", "1c", 0.5, 0.5, 0.5], ["Al", "2g", 0, 0.5, 0.7553]], "relaxed_in": "r²SCAN", "starting_structure": "a calculated one from the Open Quantum Materials Database"}, "ground_state": {"method": "r²SCAN", "program": "dft", "energy_above_hull_meV_per_atom": 24, "magnetic_order": "ferrimagnetic", "kind_of_order_is_decided_in_this_method": false}, "notes_on_the_results": {"notes": ["With 2% less and more volume (steps of 0.02 in ln V), and the shape and atoms relaxed, in the same magnetic order, the pressure changes by +3.86 and −3.45 GPa, which is a bulk modulus of 183 GPa. Each 1% of volume changes a by 0.35% and c by 0.29%.", "The integral of the spin density's size, which is 0.52 μB per atom, changes by −7.34% when squeezed and by +8.20% when stretched, so d ln m/d ln V is 3.88. The net moment changes by −0.021 and +0.035 μB per formula unit.", "The remaining notes are on the crystal's structure and ground state.", "The magnetic order is undecided, since the lowest states are too close to rank with confidence."]}, "run_times": {"this_property": ["r²SCAN relaxation in a fixed cell, 5 runs (8 atoms, 864 k-points, spin-polarised): from 11 s (1 step) to 25 s (2 steps) on 16 vCPUs, summing to 95 s."]}}